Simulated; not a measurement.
{"material": "amorphous TiO₂ on monolayer MoSe₂", "family": "amorphous insulators on monolayer channels", "design": {"channel": "MoSe2", "host": "Ti", "guest": null, "share": 0.5, "nitrogen": 0}, "what": "one periodic stack of amorphous TiO₂ and monolayer MoSe₂, with two interfaces", "formula": "Mo12Ti41H8O86Se24", "method": "A stack is periodic, with one perfect trigonal prismatic sheet of 12 formula units between the two faces of a film of the insulator. The film was melted and quenched alone by the learned potential PET-MAD, with every mass set to 25 u, and four hydrogens on each face, which extra anions balance (two H₂O in an oxide). Restraints kept it within 21 Å, the anions apart, and each hydrogen on an anion near its face. That potential, with D3's dispersion, laid the sheet on the film and set the stack's height. Then r²SCAN+rVV10 relaxed its atoms for up to about eight steps at Γ, and r²SCAN at one other k-point lined up the sheet and the film's middle by the potentials at their atoms. The insulator's edges are medians over 6 cells of the glass alone, which PET-MAD quenched and r²SCAN relaxed. They are from PBE0 with 1/ε∞ of exact exchange, in one snapshot of PET-MAD's zero-point and 300 K vibrations. The sheet is cut from the 2H crystal, as r²SCAN+rVV10 relaxes that. Its edges are the free sheet's in HSE06, each moved as spin–orbit coupling moves r²SCAN's. The code is our DFT code, but for the crystal, the spin–orbit shifts and the glass's ε∞, which are VASP's.", "check_against_measurements": {"summary": "This method failed its check, against 20 barriers for holes by photoemission on MoS₂ and WS₂ of one or more layers. A change of insulator was 1.31 eV off (root mean square), where 0.5 was allowed and predicting no change gives 1.28. The values were 1.0 eV off, and the worst, one each of TiO₂ and ZnO, 2.5 eV. Three changes of channel on silica were 0.95 eV off, against 0.57. Six conduction edges by internal photoemission were from 0.4 eV too low to 1.4 eV too high. These figures are from before hydrogen was tethered to the anions in the melt. The channel's gap, which the barrier for electrons subtracts, is unchecked, as are the density, the permittivity and the bonds.", "properties": {}}, "caveats": ["The barriers rest on the dipoles of the film's faces, which the potential and the assumed amount of hydrogen set, and the standard errors leave that out. The potential feels no long-range field, and nothing keeps a film unpolarised. So a stack's barriers are for the film's middle, between faces whose own can differ by 2 eV. An insulator that is grown on a sheet may meet it quite differently, and its screening of the sheet's gap isn't included.", "A stack has a gap if r²SCAN gives it over 0.3 eV at its one k-point. The others are averaged in, and the mean is unsound if they are the majority.", "By our own rule, a cell is partly crystallised if its cations' strongest Bragg peak is over half a perfect crystal's. Glassy ones have 0.15 to 0.4 of it, and some lie between.", "The hybrid's gaps of these glasses can miss those of real films by about 2 eV either way. Silica's is 9.9 eV against a measured 8.9 (Afanas'ev and Stesmans, 2000).", "The quick quench leaves defects in some films, such as molecules of water, or silicon with under four anions."], "this_stack": {"electron_barrier_ev": 0.011, "hole_barrier_ev": 2.851, "r2scan_gap_at_one_k_point_ev": 1.2}, "mean_of_all_stacks": {"electron_barrier_ev": -0.024, "hole_barrier_ev": 2.886, "percent_with_a_gap": 100.0}, "partly_crystallised": false, "strongest_bragg_peak_of_the_cations": 0.22, "closest_pair_across_without_hydrogen": {"atoms": "Se–O", "angstrom": 2.86}, "hydrogens_on_no_anion": 0, "quench_ps": 14.7, "structure_from_learned_potential": {"lattice_angstrom": [[11.46, 0.0, 0.0], [-5.73, 9.924, 0.0], [0.0, 0.0, 21.424]], "sites_fractional": [["Mo", 0.1816, 0.6716, 0.0805], ["Se", 0.8472, 0.3346, 0.0036], ["Se", 0.8477, 0.3383, 0.158], ["Mo", 0.348, 0.0037, 0.0784], ["Se", 0.0146, 0.6695, 0.0021], ["Se", 0.0112, 0.6719, 0.1547], ["Mo", 0.181, 0.1703, 0.0784], ["Se", 0.8461, 0.8379, 0.0013], ["Se", 0.8489, 0.8368, 0.156], ["Mo", 0.3484, 0.5036, 0.08], ["Se", 0.0134, 0.1714, 0.0021], ["Se", 0.0161, 0.1711, 0.1569], ["Mo", 0.5142, 0.8365, 0.0804], ["Se", 0.1817, 0.5054, 0.0045], ["Se", 0.1823, 0.5048, 0.1574], ["Mo", 0.5141, 0.3365, 0.079], ["Se", 0.1817, 0.0044, 0.0004], ["Se", 0.1801, 0.0027, 0.1544], ["Mo", 0.6807, 0.6699, 0.0791], ["Se", 0.3479, 0.338, 0.0013], ["Se", 0.3474, 0.3354, 0.1562], ["Mo", 0.8481, 0.0045, 0.0802], ["Se", 0.5135, 0.6702, 0.0023], ["Se", 0.5152, 0.6694, 0.1568], ["Mo", 0.6807, 0.1702, 0.0811], ["Se", 0.3482, 0.8358, 0.002], ["Se", 0.3475, 0.8387, 0.1569], ["Mo", 0.8461, 0.5023, 0.0791], ["Se", 0.5159, 0.1706, 0.0023], ["Se", 0.5119, 0.1698, 0.1566], ["Mo", 0.0139, 0.8382, 0.0775], ["Se", 0.6812, 0.5034, 0.002], ["Se", 0.6798, 0.5029, 0.1563], ["Mo", 0.0143, 0.3371, 0.0805], ["Se", 0.6813, 0.0039, 0.0043], ["Se", 0.6806, 0.0031, 0.1579], ["Ti", 0.0158, 0.6199, 0.4674], ["Ti", 0.699, 0.482, 0.359], ["O", 0.332, 0.1207, 0.7061], ["Ti", 0.7519, 0.4684, 0.8307], ["O", 0.3708, 0.845, 0.5944], ["O", 0.5243, 0.1513, 0.3222], ["Ti", 0.5724, 0.8275, 0.7857], ["Ti", 0.234, 0.4601, 0.6635], ["O", 0.2855, 0.8701, 0.3189], ["O", 0.8085, 0.0653, 0.4631], ["Ti", 0.9333, 0.607, 0.6358], ["O", 0.0315, 0.7798, 0.5036], ["Ti", 0.158, 0.9468, 0.6844], ["O", 0.8154, 0.2366, 0.3672], ["O", 0.0195, 0.5729, 0.5622], ["O", 0.5295, 0.5044, 0.534], ["Ti", 0.4162, 0.848, 0.4668], ["O", 0.4029, 0.7805, 0.3926], ["O", 0.3388, 0.5613, 0.5906], ["O", 0.3903, 0.2169, 0.4103], ["O", 0.6306, 0.5408, 0.4283], ["O", 0.9121, 0.0431, 0.3063], ["Ti", 0.7215, 0.1788, 0.7886], ["O", 0.4457, 0.3207, 0.7718], ["O", 0.5616, 0.4106, 0.3065], ["O", 0.622, 0.2688, 0.8204], ["O", 0.8784, 0.4912, 0.8863], ["O", 0.0343, 0.4607, 0.465], ["Ti", 0.3818, 0.3057, 0.6866], ["O", 0.5487, 0.2637, 0.5225], ["O", 0.7991, 0.2025, 0.704], ["O", 0.9295, 0.1076, 0.5995], ["O", 0.5387, 0.3414, 0.6381], ["O", 0.5052, 0.5014, 0.6958], ["O", 0.8473, 0.3916, 0.7797], ["O", 0.3641, 0.4847, 0.8336], ["Ti", 0.0099, 0.9035, 0.4591], ["O", 0.5338, 0.8653, 0.6836], ["O", 0.0541, 0.2409, 0.3954], ["O", 0.6207, 0.6995, 0.774], ["Ti", 0.8733, 0.1224, 0.382], ["O", 0.6956, 0.8091, 0.2846], ["O", 0.5993, 0.7337, 0.3986], ["O", 0.0665, 0.6868, 0.3838], ["O", 0.1058, 0.1869, 0.8338], ["Ti", 0.1854, 0.364, 0.8133], ["O", 0.3033, 0.3407, 0.3181], ["O", 0.8089, 0.6536, 0.3221], ["Ti", 0.8561, 0.8367, 0.3143], ["Ti", 0.6292, 0.5461, 0.6275], ["O", 0.284, 0.2298, 0.5187], ["O", 0.601, 0.6912, 0.6132], ["Ti", 0.8195, 0.9847, 0.5322], ["O", 0.3291, 0.4805, 0.4582], ["O", 0.2715, 0.3228, 0.6181], ["O", 0.0283, 0.8752, 0.7378], ["O", 0.8606, 0.193, 0.8365], ["O", 0.0543, 0.3917, 0.6367], ["Ti", 0.1116, 0.1621, 0.576], ["Ti", 0.6647, 0.2898, 0.5989], ["O", 0.0724, 0.4097, 0.7633], ["Ti", 0.9287, 0.0829, 0.8052], ["O", 0.8467, 0.4624, 0.3199], ["Ti", 0.6055, 0.6795, 0.4746], ["Ti", 0.5119, 0.776, 0.6016], ["Ti", 0.24, 0.7142, 0.7535], ["O", 0.1299, 0.0567, 0.63], ["O", 0.0147, 0.0294, 0.5119], ["O", 0.2523, 0.3555, 0.7269], ["Ti", 0.2091, 0.8243, 0.5597], ["O", 0.2786, 0.8741, 0.7091], ["O", 0.8432, 0.5411, 0.4537], ["Ti", 0.338, 0.4298, 0.5367], ["O", 0.5646, 0.1179, 0.6222], ["O", 0.1651, 0.9779, 0.4156], ["O", 0.4926, 0.0334, 0.4487], ["O", 0.592, 0.0556, 0.8657], ["Ti", 0.4595, 0.9712, 0.6727], ["O", 0.8133, 0.2913, 0.5508], ["Ti", 0.1518, 0.4107, 0.4291], ["Ti", 0.9854, 0.6495, 0.3095], ["O", 0.7691, 0.8048, 0.5044], ["Ti", 0.5666, 0.8171, 0.3339], ["Ti", 0.0096, 0.4726, 0.8383], ["O", 0.7175, 0.9992, 0.767], ["O", 0.1222, 0.647, 0.8184], ["O", 0.8689, 0.901, 0.8195], ["O", 0.5309, 0.0739, 0.746], ["O", 0.1126, 0.4195, 0.8779], ["O", 0.2002, 0.5223, 0.3629], ["O", 0.0272, 0.8407, 0.2897], ["O", 0.738, 0.4968, 0.5658], ["Ti", 0.6616, 0.4398, 0.4879], ["O", 0.0881, 0.8015, 0.6246], ["Ti", 0.511, 0.5098, 0.794], ["O", 0.3222, 0.0689, 0.8443], ["Ti", 0.6183, 0.1439, 0.3848], ["O", 0.8948, 0.8855, 0.3941], ["O", 0.2367, 0.7479, 0.4866], ["O", 0.7994, 0.8719, 0.689], ["Ti", 0.9323, 0.384, 0.704], ["Ti", 0.4453, 0.1609, 0.7851], ["O", 0.1115, 0.6285, 0.2708], ["O", 0.3978, 0.7854, 0.7956], ["O", 0.028, 0.5923, 0.6972], ["O", 0.4129, 0.7216, 0.2818], ["Ti", 0.2654, 0.6916, 0.3238], ["O", 0.2852, 0.9963, 0.5381], ["O", 0.8132, 0.412, 0.6527], ["Ti", 0.191, 0.9478, 0.3315], ["O", 0.7973, 0.6447, 0.6631], ["O", 0.6092, 0.4933, 0.8549], ["O", 0.6581, 0.3284, 0.4115], ["O", 0.2716, 0.1074, 0.2913], ["O", 0.6507, 0.9953, 0.3554], ["Ti", 0.8092, 0.0265, 0.6766], ["O", 0.611, 0.8428, 0.8714], ["O", 0.9662, 0.1147, 0.7243], ["O", 0.1165, 0.3282, 0.5272], ["O", 0.2866, 0.6166, 0.7023], ["Ti", 0.3755, 0.1509, 0.49], ["Ti", 0.4219, 0.2405, 0.3291], ["O", 0.6849, 0.9456, 0.5895], ["Ti", 0.8394, 0.7824, 0.7553], ["Ti", 0.9917, 0.3922, 0.551], ["O", 0.8187, 0.6233, 0.7847], ["O", 0.5085, 0.7696, 0.5088], ["H", 0.3319, 0.4331, 0.329], ["H", 0.209, 0.2873, 0.33], ["H", 0.878, 0.0594, 0.268], ["H", 0.8564, 0.3858, 0.3351], ["H", 0.2473, 0.0842, 0.851], ["H", 0.6054, 0.9808, 0.8805], ["H", 0.6957, 0.844, 0.8767], ["H", 0.5898, 0.1069, 0.901]]}, "structure_after_r2scan": {"lattice_angstrom": [[11.46, 0.0, 0.0], [-5.73, 9.924, 0.0], [0.0, 0.0, 21.424]], "sites_fractional": [["Mo", 0.1985, 0.6771, 0.0824], ["Se", 0.8654, 0.3409, 0.0046], ["Se", 0.8655, 0.3442, 0.1601], ["Mo", 0.3646, 0.0093, 0.0806], ["Se", 0.0319, 0.6759, 0.0035], ["Se", 0.0275, 0.6771, 0.1568], ["Mo", 0.1988, 0.1764, 0.0809], ["Se", 0.8634, 0.8445, 0.0037], ["Se", 0.8662, 0.843, 0.1592], ["Mo", 0.3655, 0.5092, 0.0821], ["Se", 0.0312, 0.1773, 0.0042], ["Se", 0.0344, 0.178, 0.1597], ["Mo", 0.531, 0.8419, 0.0828], ["Se", 0.1996, 0.5111, 0.0055], ["Se", 0.1998, 0.5105, 0.1599], ["Mo", 0.5316, 0.3435, 0.0808], ["Se", 0.1985, 0.0103, 0.0025], ["Se", 0.198, 0.0089, 0.1577], ["Mo", 0.6981, 0.6762, 0.0817], ["Se", 0.365, 0.3438, 0.0031], ["Se", 0.3655, 0.3417, 0.1589], ["Mo", 0.8658, 0.0108, 0.0828], ["Se", 0.5308, 0.6757, 0.0044], ["Se", 0.5318, 0.6744, 0.1595], ["Mo", 0.699, 0.1769, 0.0828], ["Se", 0.3654, 0.8416, 0.0039], ["Se", 0.3643, 0.8447, 0.1594], ["Mo", 0.8636, 0.5082, 0.0807], ["Se", 0.5333, 0.1769, 0.004], ["Se", 0.53, 0.1766, 0.1589], ["Mo", 0.0312, 0.8442, 0.08], ["Se", 0.6984, 0.5104, 0.0036], ["Se", 0.6978, 0.5088, 0.1588], ["Mo", 0.0324, 0.3438, 0.0825], ["Se", 0.6989, 0.0098, 0.0063], ["Se", 0.698, 0.01, 0.1606], ["Ti", 0.0096, 0.6189, 0.4663], ["Ti", 0.6904, 0.4807, 0.3563], ["O", 0.3233, 0.1196, 0.7065], ["Ti", 0.7444, 0.4658, 0.8305], ["O", 0.3681, 0.8373, 0.5963], ["O", 0.5145, 0.1499, 0.3215], ["Ti", 0.572, 0.8279, 0.7901], ["Ti", 0.2266, 0.4595, 0.6628], ["O", 0.286, 0.8698, 0.3231], ["O", 0.8029, 0.059, 0.4594], ["Ti", 0.9248, 0.6033, 0.6333], ["O", 0.0298, 0.7785, 0.506], ["Ti", 0.1528, 0.9444, 0.6833], ["O", 0.8097, 0.2392, 0.3664], ["O", 0.0125, 0.5686, 0.5606], ["O", 0.5231, 0.5002, 0.5328], ["Ti", 0.4147, 0.8466, 0.465], ["O", 0.4043, 0.7762, 0.3921], ["O", 0.3325, 0.5554, 0.5899], ["O", 0.3933, 0.2308, 0.4111], ["O", 0.6245, 0.5397, 0.4266], ["O", 0.9066, 0.0421, 0.3067], ["Ti", 0.717, 0.1786, 0.7891], ["O", 0.4397, 0.319, 0.7712], ["O", 0.5522, 0.4082, 0.3054], ["O", 0.6149, 0.2666, 0.8204], ["O", 0.8723, 0.489, 0.885], ["O", 0.0308, 0.4616, 0.4635], ["Ti", 0.3777, 0.3048, 0.6855], ["O", 0.5405, 0.2578, 0.52], ["O", 0.7901, 0.1993, 0.7037], ["O", 0.9215, 0.1064, 0.5985], ["O", 0.5301, 0.337, 0.6362], ["O", 0.5035, 0.4996, 0.6953], ["O", 0.8392, 0.3906, 0.7781], ["O", 0.3594, 0.4878, 0.8322], ["Ti", 0.0194, 0.9075, 0.4614], ["O", 0.5431, 0.8735, 0.6823], ["O", 0.0489, 0.2414, 0.3939], ["O", 0.6153, 0.6989, 0.7738], ["Ti", 0.8676, 0.1248, 0.3794], ["O", 0.698, 0.8104, 0.2841], ["O", 0.611, 0.7467, 0.3993], ["O", 0.0564, 0.701, 0.3841], ["O", 0.1016, 0.1878, 0.8306], ["Ti", 0.18, 0.3652, 0.8123], ["O", 0.2905, 0.3338, 0.3138], ["O", 0.8032, 0.6543, 0.3209], ["Ti", 0.8615, 0.8367, 0.3109], ["Ti", 0.6229, 0.5422, 0.6256], ["O", 0.2769, 0.2244, 0.5191], ["O", 0.5951, 0.6872, 0.6114], ["Ti", 0.8172, 0.9835, 0.5297], ["O", 0.3243, 0.4768, 0.4575], ["O", 0.2614, 0.318, 0.6179], ["O", 0.0234, 0.8716, 0.7368], ["O", 0.8601, 0.1986, 0.834], ["O", 0.0472, 0.3897, 0.6354], ["Ti", 0.1023, 0.1603, 0.5772], ["Ti", 0.6575, 0.2853, 0.5953], ["O", 0.0656, 0.4076, 0.7615], ["Ti", 0.9235, 0.0819, 0.8034], ["O", 0.8408, 0.4627, 0.3188], ["Ti", 0.6059, 0.6813, 0.4735], ["Ti", 0.5108, 0.7777, 0.6006], ["Ti", 0.2389, 0.7168, 0.7536], ["O", 0.1201, 0.0509, 0.6292], ["O", 0.0104, 0.0313, 0.5112], ["O", 0.2508, 0.3601, 0.7259], ["Ti", 0.2084, 0.821, 0.5609], ["O", 0.2755, 0.8744, 0.708], ["O", 0.8374, 0.5397, 0.4552], ["Ti", 0.3324, 0.425, 0.5358], ["O", 0.5576, 0.1138, 0.6211], ["O", 0.1877, 0.9874, 0.4271], ["O", 0.4878, 0.0313, 0.4464], ["O", 0.5936, 0.0565, 0.8663], ["Ti", 0.458, 0.9704, 0.673], ["O", 0.8067, 0.2863, 0.5479], ["Ti", 0.1478, 0.4094, 0.4284], ["Ti", 0.9814, 0.6478, 0.3073], ["O", 0.7693, 0.8045, 0.5042], ["Ti", 0.5699, 0.8194, 0.3316], ["Ti", 0.0028, 0.4711, 0.8369], ["O", 0.7143, 0.9988, 0.7686], ["O", 0.1159, 0.6455, 0.8158], ["O", 0.8637, 0.8985, 0.8177], ["O", 0.5246, 0.073, 0.7458], ["O", 0.1069, 0.4203, 0.8766], ["O", 0.1995, 0.5241, 0.3634], ["O", 0.0279, 0.8353, 0.2861], ["O", 0.7292, 0.4913, 0.5641], ["Ti", 0.6514, 0.4344, 0.4858], ["O", 0.0839, 0.797, 0.6243], ["Ti", 0.505, 0.5083, 0.7935], ["O", 0.3171, 0.0581, 0.843], ["Ti", 0.612, 0.1438, 0.3828], ["O", 0.9208, 0.885, 0.3908], ["O", 0.2356, 0.7495, 0.4857], ["O", 0.7922, 0.8696, 0.6879], ["Ti", 0.9233, 0.3822, 0.703], ["Ti", 0.438, 0.1583, 0.7847], ["O", 0.1113, 0.6261, 0.2746], ["O", 0.3968, 0.7879, 0.7949], ["O", 0.0154, 0.5855, 0.6954], ["O", 0.4159, 0.7199, 0.2811], ["Ti", 0.2695, 0.6922, 0.3232], ["O", 0.2869, 0.9943, 0.5437], ["O", 0.8043, 0.4071, 0.6498], ["Ti", 0.1802, 0.9331, 0.3399], ["O", 0.7911, 0.6419, 0.6613], ["O", 0.6019, 0.4908, 0.8547], ["O", 0.6548, 0.33, 0.4096], ["O", 0.2528, 0.0934, 0.3021], ["O", 0.6466, 0.9977, 0.3523], ["Ti", 0.7941, 0.0202, 0.6757], ["O", 0.6084, 0.8415, 0.8749], ["O", 0.9566, 0.1133, 0.7228], ["O", 0.1102, 0.3258, 0.5256], ["O", 0.2803, 0.6191, 0.7003], ["Ti", 0.361, 0.1421, 0.4874], ["Ti", 0.4103, 0.2367, 0.3293], ["O", 0.6812, 0.9447, 0.5872], ["Ti", 0.8346, 0.781, 0.7545], ["Ti", 0.9855, 0.3888, 0.5492], ["O", 0.8103, 0.6203, 0.7835], ["O", 0.5062, 0.7685, 0.5079], ["H", 0.3191, 0.428, 0.32], ["H", 0.1962, 0.2823, 0.326], ["H", 0.8671, 0.0529, 0.2685], ["H", 0.8493, 0.3849, 0.3336], ["H", 0.2411, 0.0674, 0.8557], ["H", 0.6076, 0.9854, 0.8851], ["H", 0.6874, 0.8346, 0.8846], ["H", 0.5732, 0.1031, 0.8984]]}, "definitions": "The barrier for holes is the channel's valence edge less the insulator's, and that for electrons is the insulator's conduction edge less the channel's. By our own rule, the glass's valence edge passes over one filled level for every 20 anions, which in oxides usually puts it 0.2 to 0.7 eV under the highest, and with nitrogen can put it further. Its conduction edge passes over up to as many empty levels that are spread over fewer than ten atoms.", "run_times": ["r²SCAN and HSE06 on the channel in our DFT code, 2 runs (3 to 12 atoms): 10 to 58 s each on 16 vCPUs (AMD EPYC).", "melt, quench and vibrations of the glass with PET-MAD, 6 runs (105 atoms): 1,273 to 3,228 s each on 4 vCPUs (AMD EPYC, Intel Xeon).", "r²SCAN relaxation of the glass in our DFT code, 6 runs (105 atoms): 143 to 1,404 s each on 16 vCPUs (AMD EPYC, Intel Xeon).", "levels of the glass in our DFT code, once with HSE06 and twice with dielectric-dependent PBE0, 6 runs (105 atoms): 282 to 732 s each on 16 vCPUs (AMD EPYC).", "melt and quench of the film with PET-MAD, 16 runs (135 atoms): 877 to 2,241 s each on 4 vCPUs (AMD EPYC, Intel Xeon).", "relaxation of the sheet on the film with PET-MAD and D3, 16 runs (171 atoms): 319 to 635 s each on 4 vCPUs (AMD EPYC, Intel Xeon).", "r²SCAN+rVV10 relaxation of the stack in our DFT code, 16 runs (171 atoms): 70 to 280 s each on 16 vCPUs (AMD EPYC, Intel Xeon)."]}